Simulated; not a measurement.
{"formula": "Nb3Mo2Ir", "space_group": "Cmmm", "property": "optical response and colour of a metal", "method": {"name": "r²SCAN", "program": "dft", "known_error": "In our tests on 21 metals, its reflectance near 633 nm missed the measured one by 4 percentage points in the median, but by 19 to 28 in copper, TiN and AuAl₂, and in an earlier test by 38 in VN."}, "notes": ["The spectrum is that of independent particles, without local fields or spin–orbit coupling. The free electrons' damping isn't calculated, but taken as 0.1 eV. The transitions between bands are smeared by 0.1 eV, and their lifetimes, which would smooth peaks and dips, are left out.", "A reflectance is a flat surface's at normal incidence, and the colour is that of its mirror reflection in daylight. They and ε are means over polarisations. The film is free-standing and has that mean ε, and the sunlight is AM1.5G. The sphere is far smaller than the wavelength, and a value for a range is a mean over photon energy. The dip is the lowest clear local minimum from 390 to 750 nm, and its place is only rough.", "The lowest plasmon is taken as the first energy at which ε₁ rises through zero with an ε₂ under 2, or under 5 if that zero is sharp. The strongest peak of energy loss can lie far higher. Over 8 eV ε₁ often grazes zero, so the plasmon can be many eV wide, and another zero could have counted. Its energy hasn't been tested against measurement."], "structure": {"cell": {"a": 4.522, "b": 13.5, "c": 3.238}, "sites": [["Nb", "2a", 0, 0, 0], ["Nb", "4i", 0, 0.331, 0], ["Mo", "4j", 0, 0.164, 0.5], ["Ir", "2c", 0.5, 0, 0.5]], "relaxed_in": "r²SCAN", "starting_structure": "a calculated one from the Alexandria database"}, "values": {"unscreened_plasma_energy_of_free_electrons_eV": 4.91, "least_unscreened_plasma_energy_over_polarisations_eV": 4.61, "polarisation_of_plasmon_and_onset": "none, as they are those of the mean ε", "lowest_plasmon_eV": 11.7, "interband_onset_eV": null, "reflectance_percent": {"450 nm": 58, "550 nm": 66, "633 nm": 69, "650 nm": 69}, "permittivity_at_633_nm": {"ε1": -10, "ε2": 40}, "dip_in_reflectance": {"wavelength_nm": 400, "reflectance_percent": 53}, "interband_ε2": {"0.5 eV": 70, "0.75 eV": 53, "1 eV": 58, "1.25 eV": 55, "1.5 eV": 55, "2 eV": 38, "3 eV": 19, "5 eV": 18}, "plasmonic_quality_−ε1/ε2_at_633_nm": 0.26, "colour_CIELAB": {"L*": 85, "a*": 0, "b*": 7, "C*": 7}, "sunlight_absorbed_by_an_opaque_piece_percent": 34, "daylight_through_a_10_nm_film_percent": 12, "width_of_hyperbolic_range_eV": 0.0, "absorption_of_a_small_sphere_in_water_um2_per_um3": {"400 to 700 nm": 10, "700 to 1350 nm": 2.5}, "mean_interband_ε2_from_800_to_2500_nm": 57}, "ground_state": {"method": "r²SCAN", "program": "dft", "energy_above_hull_meV_per_atom": 11, "magnetic_order": "none"}, "notes_on_the_results": {"notes": ["The free electrons' plasma energy is 4.91 eV (5.1 along a, 4.6 along b and 5.0 along c). The mean ε₁ first rises through zero at 0.74 eV, but with an ε₂ of 59 that is too damped to count as a plasmon. The lowest zero that is sharp, or has little loss, is the plasmon at 11.70 eV.", "The mean ε₂ of the transitions between bands is already over 1 at 0.3 eV, the lowest energy that is looked at, so no onset is given. A clear window, in which it stays under 1 just above the plasmon, is looked for only where the plasmon lies under 5 eV.", "At 633 nm, depending on the polarisation, it reflects 70% along a, 68% along b and 68% along c, a contrast of 2 points.", "The absorption of a small sphere of it in water has no strong, clear peak between 0.5 and 5 eV, but rises to 29 μm² per μm³ by 5 eV. The sphere's plasmon needs ε₁ near −3.5 and a small ε₂.", "From 2.74 eV to 4.02 eV, ε₁ is negative for one polarisation and positive for another, and that is the widest of several such stretches. But to count as hyperbolic it has to be larger in size than ε₂ in both, and no such range is 0.05 eV wide. Within that stretch it comes nearest at 3.03 eV, where ε is 3.6 + 19i along a, 1.4 + 21i along b and −3.4 + 18i along c."]}, "run_times": {"this_property": ["r²SCAN single point with independent-particle optics (6 atoms, 660 k-points, 330-point k-mesh for the optics, 105 bands, k·p interpolation between the k-points): 1.8 min on 4 vCPUs (AMD EPYC)."]}}